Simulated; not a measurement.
{"formula": "Ti4V3Mn5", "space_group": "Amm2", "property": "magnetic ground state among collinear orders", "method": {"name": "r²SCAN", "program": "dft", "known_error": "On metals of V to Ni other than oxides and halides in our tests, it told rightly whether a magnet has a net moment or is an antiferromagnet in 82 of 96, made strong magnets' net moments 14% too large on average, and gave moments to 13 of 22 that have no magnetic order. Its competing phases and elements may have used any of our builds. Put on one zero, their energies agreed within 0.13 meV per atom in nine of ten, but about one magnetic run in fifty ended in another state."}, "notes": ["The moments are spins alone, and a site's is that within a sphere whose radius is about 0.4 of its atom's shortest bond.", "A label such as Ti1 counts that element's sites, in the structure's order.", "Moments that are too large can reverse the polarisation's sign, as they do in iron.", "In our tests r²SCAN made most magnetic metals' net moments too large, a few by over half. A weak moment can be several times too large, and even a large one may not be real."], "caution": "Some of these results are doubtful; see the notes after them.", "values": {"magnetic_order": "ferrimagnetic", "kind_of_order_is_decided_in_this_method": true, "net_moment_μB_per_formula_unit": 4.08, "magnetisation_T": 0.28, "site_moments_μB": {"Ti1": -0.73, "Ti2": -0.78, "V1": -0.79, "V2": -1.23, "Mn1": 2.21, "Mn2": 2.53, "Mn3": 2.37}, "spin_polarisation_at_fermi_level_percent": -2, "list_of_orders": [{"order": "the ground state's order (spins opposed in all of the Mn1–V2 pairs at 2.37 Å, all of the Mn3–V2 pairs at 2.41 Å, none of the Mn1–Mn3 pairs at 2.43 Å, all of the Mn2–V1 pairs at 2.44 Å and all of the Mn2–V2 pairs at 2.47 Å)", "energy_meV_per_magnetic_atom": 0}, {"order": "spins opposed in all of the Mn1–V2 pairs at 2.37 Å, all of the Mn3–V2 pairs at 2.41 Å, all of the Mn1–Mn3 pairs at 2.43 Å, all of the Mn2–V1 pairs at 2.44 Å and all of the Mn2–V2 pairs at 2.47 Å", "energy_meV_per_magnetic_atom": 49}, {"order": "spins opposed in all of the Mn1–V2 pairs at 2.37 Å, all of the Mn3–V2 pairs at 2.41 Å, none of the Mn1–Mn3 pairs at 2.43 Å and half of the Mn2–V2 pairs at 2.47 Å (0.9 μB on only 2/3 of the V)", "energy_meV_per_magnetic_atom": 89}]}, "structure": {"cell": {"a": 7.693, "b": 5.115, "c": 8.643}, "sites": [["Ti", "4c", 0.1922, 0, 0], ["Ti", "4c", 0.3173, 0, 0.3319], ["V", "2a", 0, 0, 0.494], ["V", "4c", 0.257, 0, 0.6683], ["Mn", "2b", 0.5, 0, 0.8374], ["Mn", "4d", 0, 0.2454, 0.2512], ["Mn", "4e", 0.5, 0.2425, 0.0796]], "relaxed_in": "r²SCAN", "starting_structure": "a calculated one from the Materials Project"}, "ground_state": {"method": "r²SCAN", "program": "dft", "energy_above_hull_meV_per_atom": 24}, "notes_on_the_results": {"notes": ["By their coarse meshes of k-points, the list's energies can be several meV off.", "The polarisation is averaged over about 0.1 eV, and is negative since it favours the minority spin.", "Spins are opposed in all of the Mn1–V2 pairs at 2.37 Å and in all of the Mn3–V2 pairs at 2.41 Å.", "This is the lowest state found from 52 collinear starts. The list's distances and energies, per V or Mn atom, are from rougher runs with fewer k-points, on the structure relaxed from parallel spins. Some spins of a parallel start turned over by themselves, so there is no relaxed parallel state to compare with. The list leaves out further states, from +93 up."]}}